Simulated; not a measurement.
{"formula": "Ca2Zn4AlGe3", "space_group": "P-4m2", "property": "relaxed structure and formation energy", "method": {"name": "r²SCAN", "program": "dft", "known_error": "On alloys and other crystals with few anions or none in our tests, it missed measured formation enthalpies by 0.05 eV per atom and volumes by 1.5% on average. Its competing phases and elements may have used any of our builds. Put on one zero, their energies agreed within 0.13 meV per atom in nine of ten, but about one magnetic run in fifty ended in another state."}, "notes": ["A learned potential took the relaxation's first steps, and DFT finished it. No distortion of lower symmetry was looked for, except any that an order of spins or orbitals brings, so the crystal may be unstable against one.", "The hull is built from a list of measured and predicted phases of these elements, in the same method. Most of those were relaxed by a learned potential and then loosely by DFT, which in a few left the potential's cell as it was.", "The states at the Fermi level are averaged over about 0.1 eV.", "A label such as Zn1 counts that element's sites, in the structure's order.", "The formation energy is relative to fcc Ca, hcp Zn, fcc Al and diamond Ge.", "Our list of phases has no other structure of this formula, so none was compared."], "structure": {"cell": {"a": 4.174, "c": 10.84}, "sites": [["Ca", "2g", 0, 0.5, 0.2437], ["Zn", "1a", 0, 0, 0], ["Zn", "1b", 0.5, 0.5, 0], ["Zn", "2g", 0, 0.5, 0.6398], ["Al", "1c", 0.5, 0.5, 0.5], ["Ge", "1d", 0, 0, 0.5], ["Ge", "2g", 0, 0.5, 0.8633]], "relaxed_in": "r²SCAN", "before_relaxation": {"source": "a calculated one from the Alexandria database", "space_group": "P-4m2", "cell": {"a": 4.222, "c": 10.93}, "sites": [["Ca", "2g", 0, 0.5, 0.2461], ["Zn", "1a", 0, 0, 0], ["Zn", "1b", 0.5, 0.5, 0], ["Zn", "2g", 0, 0.5, 0.6385], ["Al", "1c", 0.5, 0.5, 0.5], ["Ge", "1d", 0, 0, 0.5], ["Ge", "2g", 0, 0.5, 0.8632]]}}, "values": {"formation_energy_eV_per_atom": -0.39, "energy_above_hull_meV_per_atom": 33, "cohesive_energy_eV_per_atom": 2.92, "band_gap_eV": 0.0, "states_at_fermi_level_per_eV_per_atom": 0.19, "unenhanced_sommerfeld_coefficient_mJ_per_K2_per_mol_of_atoms": 0.45, "density_g_per_cm3": 5.16, "volume_Å3_per_atom": 18.89, "magnetic_order": "none", "dimensions_of_bonding": 3, "is_polar": false, "nearest_neighbours_Å": {"Zn–Ge": 2.42, "Zn–Al": 2.58, "Ca–Ge": 3.17}, "neighbours": {"Ca": "6 Ge (4 at 3.17 and 2 at 3.48 Å), 8 Zn (4 at 3.21 and 4 at 3.37 Å) and 2 Al at 3.48 Å [1 more Ge at 4.12 Å]", "Zn1 and Zn2": "4 Ge at 2.56 Å, 4 Zn at 2.95 Å and 4 Ca at 3.37 Å", "Zn3": "3 Ge (1 at 2.42 and 2 at 2.58 Å), 2 Al at 2.58 Å and 4 Ca at 3.21 Å", "Al": "4 Zn at 2.58 Å, 4 Ge at 2.95 Å and 4 Ca at 3.48 Å [distorted cuboctahedron]", "Ge1": "4 Zn at 2.58 Å, 4 Al at 2.95 Å and 4 Ca at 3.48 Å [distorted cuboctahedron]", "Ge2": "5 Zn (1 at 2.42 and 4 at 2.56 Å) and 4 Ca at 3.17 Å"}, "lowest_mixture_of_other_formulas": [{"formula": "Ca2Zn6Ge3", "space_group": "P-62m", "share_of_atoms": 0.585, "formation_energy_eV_per_atom": -0.373, "structure_is_from": "OQMD"}, {"formula": "CaAl2Ge2", "space_group": "P-3m1", "share_of_atoms": 0.25, "formation_energy_eV_per_atom": -0.481, "structure_is_from": "the Materials Project"}, {"formula": "CaZnGe", "space_group": "P6_3/mmc", "share_of_atoms": 0.121, "formation_energy_eV_per_atom": -0.624, "structure_is_from": "the Materials Project"}, {"formula": "Ca4Zn51", "space_group": "R-3", "share_of_atoms": 0.044, "formation_energy_eV_per_atom": -0.196, "structure_is_from": "the Materials Project"}], "energy_above_that_mixture_meV_per_atom": 33}, "notes_on_the_results": {"notes": ["No lower state came from starting with parallel spins."]}, "run_times": {"relaxation_and_ground_state": ["The learned potential PET-MAD, first guess at the structure, which DFT may not use (10 atoms): 10 s on 4 vCPUs (AMD EPYC).", "r²SCAN single point, 5 runs (10 atoms): from 14 s (196 k-points, light settings) to 24 s (432 k-points) on 4 vCPUs (AMD EPYC), summing to 95 s.", "r²SCAN relaxation (10 atoms, 196 k-points, 5 steps): 32 s on 4 vCPUs (AMD EPYC).", "r²SCAN relaxation (10 atoms, 432 k-points, 4 steps): 7 s on 16 vCPUs (AMD EPYC).", "r²SCAN single point with band energies (10 atoms, 256 k-points, bands at 115 k-points): 14 s on 16 vCPUs (AMD EPYC).", "Together these used 15 vCPU-minutes."]}}